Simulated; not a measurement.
{"formula": "C10H12AgN3O6", "space_group": "P-1", "property": "Bader charges", "method": {"name": "r²SCAN+rVV10, with Bader's analysis of the density", "program": "our DFT code", "known_error": "In our tests on over 100 crystals, our DFT code's and VASP's mean charges of an element differed by 0.01 e in the median, and by about 0.3 e at most, in perchlorates, where our DFT code's match a calculation with all the electrons."}, "notes": ["Sites are numbered by element in the order of the structure's list, and are given only where an element's atoms differ by 0.05 e or more.", "A Bader charge is not an oxidation state: in a salt it's usually smaller, and in an alloy it also counts how the atoms share the space.", "Our own script averages the atoms' charges, and gives any maximum of the density on a bond between two like atoms of a non-metal or metalloid to those atoms.", "The remaining notes are on the crystal's structure and ground state.", "r²SCAN+rVV10 puts Cu's and Ag's filled d levels too high, so such a compound's gap is typically 0.6 to 1.1 eV too narrow, and can close."], "structure": {"cell": {"a": 7.751, "b": 8.441, "c": 10.298, "alpha": 80.69, "beta": 70.34, "gamma": 73.93}, "sites": [["Ag", "2i", 0.1939, 0.0381, 0.4413], ["C", "2i", 0.0233, 0.6699, 0.6964], ["C", "2i", 0.0223, 0.1957, 0.0676], ["C", "2i", 0.0921, 0.6467, 0.9097], ["C", "2i", 0.1075, 0.1097, 0.1654], ["C", "2i", 0.1121, 0.5763, 0.7906], ["C", "2i", 0.3389, 0.9492, 0.6926], ["C", "2i", 0.438, 0.8561, 0.7817], ["C", "2i", 0.4415, 0.356, 0.3763], ["C", "2i", 0.457, 0.7437, 0.5405], ["C", "2i", 0.4513, 0.3015, 0.2535], ["O", "2i", 0.0711, 0.3001, 0.615], ["O", "2i", 0.1583, 0.6649, 0.191], ["O", "2i", 0.1985, 0.7466, 0.3659], ["O", "2i", 0.2187, 0.4212, 0.7668], ["O", "2i", 0.4202, 0.924, 0.8955], ["O", "2i", 0.4649, 0.3156, 0.9365], ["N", "2i", 0.082, 0.1761, 0.2824], ["N", "2i", 0.0971, 0.7039, 0.3133], ["N", "2i", 0.347, 0.8936, 0.576], ["H", "2i", 0.0388, 0.6212, 0.6008], ["H", "2i", 0.0453, 0.1392, 0.9741], ["H", "2i", 0.1628, 0.5776, 0.9831], ["H", "2i", 0.1732, 0.373, 0.7062], ["H", "2i", 0.1977, -0.0136, 0.1512], ["H", "2i", 0.2503, 0.0712, 0.7177], ["H", "2i", 0.3557, 0.4768, 0.4077], ["H", "2i", 0.3751, 0.3776, 0.1856], ["H", "2i", 0.3901, 0.3209, 0.8763], ["H", "2i", 0.4117, 0.6696, 0.123], ["H", "2i", 0.4802, 0.8403, 0.9581], ["H", "2i", 0.4608, 0.7046, 0.4443]], "relaxed_in": "r²SCAN+rVV10", "starting_structure": "a measured one from the Crystallography Open Database"}, "values": {"mean_charges_e": {"Ag": 0.61, "C": 0.33, "O": -0.91, "N": -0.58, "H": 0.28}, "charges_of_unlike_sites_e": {"C1": 0.55, "C2": 0.0, "C3": -0.01, "C4": 0.51, "C5": 0.57, "C6": 0.55, "C7": 0.61, "C8": -0.02, "C9": 0.5, "C10": -0.03, "O1": -0.61, "O2": -0.57, "O3": -0.57, "O4": -1.23, "O5": -1.23, "O6": -1.24, "N1": -1.31, "N2": 0.87, "N3": -1.31, "H1": 0.11, "H2": 0.08, "H3": 0.12, "H4": 0.64, "H5": 0.09, "H6": 0.09, "H7": 0.08, "H8": 0.11, "H9": 0.62, "H10": 0.62, "H11": 0.65, "H12": 0.09}, "mean_basin_volumes_Å3": {"Ag": 21.1, "C": 9.7, "O": 16.5, "N": 10.1, "H": 4.6}}, "ground_state": {"method": "r²SCAN+rVV10", "program": "our DFT code", "energy_above_hull_meV_per_atom": 343, "magnetic_order": "none"}, "notes_on_the_results": {"notes": ["The remaining notes are on the crystal's structure and ground state.", "Its volume ends 8% smaller than in the measured structure from which it began. The calculation leaves out thermal and zero-point expansion."]}, "run_times": {"this_property": ["Our DFT code, r²SCAN+rVV10 single point with Bader charges (64 atoms, 75 k-points): 82 s on 16 vCPUs (Intel Xeon)."]}}